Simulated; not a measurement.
{"step": "Ni(iPr-amd)2* → Ni(CH3CH(CH3)NC(CH3)NC(CH3)CH3)(iPr-amd)* + H*", "covered_by": "Al*, 20 in the cell, or 12.2 a nm²", "abbreviations": {"iPr-amd": "N,N'-diisopropylacetamidinate, C8H17N2"}, "face": "NiAl(110)", "about": "Part of a network of reactions for the thermal atomic layer deposition of NiAl on itself. The slab was cut from the crystal at rev-vdW-DF2's lattice (a = 2.881 Å), and is 6.2 Å thick, with its lowest 50% of atoms held and Al and Ni outermost. In rev-vdW-DF2 it had the lowest surface energy of 8 endings of 5 low-index faces that aren't polar, each in its smallest cell, at chemical potentials midway between those of the film's equilibria with its two neighbouring solids. In rev-vdW-DF2's tests of this slab with Cl, CO and an adatom, a finer k-mesh than the energies' moved an energy of adsorption by up to 0.02 eV (1.2%), a wider cell (where the site was the same) by 0.01 eV (1.1%), and more held layers by 0.04 eV (2.9%), where the percentages are of those energies' mean size.", "method": "Plane-wave PAW DFT in our DFT code. rev-vdW-DF2 made the structures and vibrations, from starts that learned potentials proposed, and r²SCAN+rVV10, optB88-vdW and RPBE are single points on those structures. optB88-vdW is close kin to rev-vdW-DF2, so their agreement shows little. RPBE has no dispersion, so it binds large fragments too weakly, to the slab and to each other. A star marks what is adsorbed. Energies are electronic, with no zero-point energy unless they say so. PET-MAD ran with D3 dispersion. The slab is Al56Ni56, with its lowest 56 atoms held, in a cell of 1.64 nm² by 27.5 Å, with a dipole correction. Its k-mesh is 2×2 shifted for structures and 3×3 for energies, which are extrapolated from a Gaussian smearing of 0.2 eV. Each energy had a search for lower electronic states. rev-vdW-DF2's also tested for a magnet, and the other methods have spin only where it found one. In a bond or a structure the slab's atoms are marked (s) and the layer's (l), and z is from the slab's highest atom under the layer alone. Atoms count as bonded within 1.22 times the sum of their covalent radii plus 0.1 Å, and hollows of different stacking aren't told apart. Wavenumbers are with the slab held still, so by the reduced mass the stretch of a bond to one of its atoms is too low, by up to about half where that atom is much the lighter. The layer is held still too, so the stretch of a heavy atom's bond to one of its light atoms can be several times too low. The layer serves as the surface. Its atoms stay near their places in the lowest arrangement found in which all touch the slab, and none of the slab's moves by over about 1.8 Å. Each energy is taken against that layer alone. Whatever the equation names is added to the whole layer. Whether such a layer would form, or last at a process's temperature, isn't tested here. Each reactant and product is at its lowest found, in a cell of its own with the whole layer. But Ni(iPr-amd)2* was sought by landing the free molecule, so a lower form may lie behind a barrier. A path may pass through such a form, and the values still count from the given one.", "the_layer_alone_in_rev-vdW-DF2": {"copies_by_their_bonds": {"Al to 1 Al and 2 Ni": 10, "Al to 2 Al and 1 Ni": 6, "Al to 2 Al and 2 Ni": 4}, "contacts_of_bonding_length_between_copies": {"Al–Al": 47}}, "search": "The learned potential PET-MAD began 18 scans and 40 guesses with the bonds half made, and refined the lowest. Another search began from a low pose of Ni(iPr-amd)2* that DFT had relaxed, and DFT also tried pulling that apart. DFT tried only the lowest few paths, and a lower one may exist. Moves between sites are taken to be faster than the step.", "known_errors": ["Against 15 barriers of small molecules on Ru, Rh, Ir and NiAl, derived from measurements (three are those of functionals that match molecular beams, one of them RPBE), the mean absolute error was 0.41 eV (46% of the mean size) in rev-vdW-DF2, 0.50 (55%) in r²SCAN+rVV10, 0.35 (39%) in optB88-vdW and 0.16 (18%) in RPBE. On average rev-vdW-DF2 put the 7 from the gas 0.56 eV (77%) too low, the 5 splittings on the surface 0.29 eV (31%) too low and the 3 recombinations 0.28 eV (22%) too high. In rev-vdW-DF2, 29 differences between them of over 0.2 eV (0.87 on average) were 58% off, and 86% had the right sign. So rev-vdW-DF2 missed our pass mark (0.2 eV and 25%, with differences under 50% off and 85% right in sign). RPBE met it. Trends between faces are barely tested. No measured case had a halogen, a precursor or a large ligand, or was on Mo or a silicide.", "In all 26 whole reactions that were checked against tabulated enthalpies (of metal halides, carbonyls and RuO₄), all four methods put the way from the gaseous precursor to the film too far uphill, by a mean 1.6 to 1.9 eV a molecule (47% to 57% of the mean size). Their spread doesn't show this error, and how it's shared among the steps is unknown.", "That check is of clean faces. Among spectators only two values were checked, water's binding among O on Ru and CO's barrier to burning among O on Rh (with 0.44 of a layer, against the measured 0.5), and the mean absolute error was 0.18 eV (20% of the mean size) in rev-vdW-DF2, 0.33 (37%) in r²SCAN+rVV10, 0.18 (21%) in optB88-vdW and 0.27 (30%) in RPBE. These are too few for a pass.", "A lower arrangement may exist. A fragment that is no step's reactant has seldom had such a start.", "Of 161 random states and tops on covered faces, a search twice as long from another seed found one lower by over 0.1 eV for 29 (18%), by 1.12 eV at most, and only a higher one for 25. It found one for 1 of the 2 that had none.", "In 14 random cases with no spin in the narrower cells, VASP's r²SCAN+rVV10 gave the saddles' heights over their two ends within 0.008 eV of this program's on average (1.0% of their mean size), and 0.04 eV at worst."], "outcome": "The top is a saddle that was converged on DFT's forces, with a negative curvature along its mode. DFT relaxations from its two sides gave the structures before and after it. Those could stop at 0.05 eV/Å, so either may be a shelf and no true minimum.", "top_above_the_reactants_eV": {"covered": {"rev-vdW-DF2": 0.86, "r²SCAN+rVV10": 0.89, "optB88-vdW": 0.88, "RPBE": 0.96, "range": "0.10 eV, 11% of their mean size (0.03 eV without RPBE)"}, "clean": {"rev-vdW-DF2": 1.16, "r²SCAN+rVV10": 1.13, "optB88-vdW": 1.22, "RPBE": 1.23}}, "top_above_the_free_molecule_eV": {"covered": {"rev-vdW-DF2": -2.62, "r²SCAN+rVV10": -2.55, "optB88-vdW": -2.98, "RPBE": 0.31, "range": "3.29 eV, 156% of their mean size (0.43 eV without RPBE)", "signs": "differ, but only by RPBE's"}, "clean": {"rev-vdW-DF2": -0.91, "r²SCAN+rVV10": -1.1, "optB88-vdW": -1.14, "RPBE": 2.22}}, "rise_of_the_top_from_the_clean_face_eV": {"rev-vdW-DF2": -1.71, "r²SCAN+rVV10": -1.45, "optB88-vdW": -1.84, "RPBE": -1.91, "range": "0.46 eV, 27% of their mean size (0.39 eV without RPBE)", "signs": "agree"}, "rates": {"about": "By transition-state theory, at kT/h over the highest in free energy of the top and the two sides, with no tunnelling, diffusion or count of equivalent paths. Where two fragments meet, a constant is per site, and is to be multiplied by both coverages. The adsorbate's atoms vibrate harmonically on a rigid slab, with imaginary modes and those under 50 cm⁻¹ raised to that, which understates the entropy of what is loosely bound. They leave out the layer's own vibrations and the entropy of its arrangements. The products apart have no energy here, so no rise to them is counted.", "°C": [200, 300, 400], "forward": {"rev-vdW-DF2_zero_point_change_to_the_top_eV": -0.19, "rev-vdW-DF2_prefactor_over_the_top_at_300_°C_per_s": "8.0e+12", "log10_rate_constant_per_s": {"rev-vdW-DF2": [5.7, 7.0, 8.0], "r²SCAN+rVV10": [5.4, 6.7, 7.7], "optB88-vdW": [5.5, 6.8, 7.8], "RPBE": [4.6, 6.2, 7.2], "range": [1.1, 0.8, 0.8], "range_without_RPBE": [0.3, 0.3, 0.3]}}, "from_the_gas": {"about": "Of an ideal gas that is trapped at every collision, and then either leaves or takes this step, on 15 sites a nm².", "collisions_per_site_and_s_at_10_Pa": [4400.0, 4000.0, 3700.0], "log10_chance_per_collision": {"rev-vdW-DF2": [0.0, 0.0, 0.0], "r²SCAN+rVV10": [0.0, 0.0, 0.0], "optB88-vdW": [0.0, 0.0, 0.0], "RPBE": [-11.1, -10.6, -10.3], "range": [11.1, 10.6, 10.3], "range_without_RPBE": [0.0, 0.0, 0.0]}}}, "in_rev-vdW-DF2": {"apart": {"Ni(iPr-amd)2*": "Ni to 4 Al; N to 1 Al (×2)"}, "along_the_path": {"before": {"eV_against_the_top_on_the_structures_mesh": -0.86, "parting_C8–H9_Å": 1.12, "bonded": "Ni to 4 Al; N to 1 Al (×2)"}, "top": {"eV_against_the_top_on_the_structures_mesh": 0.0, "parting_C8–H9_Å": 1.88, "bonded": "Ni to 4 Al; N to 1 Al (×2); H to 1 Al"}, "after": {"eV_against_the_top_on_the_structures_mesh": -0.09, "parting_C8–H9_Å": 2.56, "bonded": "Ni to 4 Al; N to 1 Al (×2); H to 1 Al"}}, "at_the_top": {"bonds_to_the_slab_Å": {"Ni1–Al(l)": [2.35, 2.37, 2.45, 2.68], "N7–Al(l)": [2.02], "H9–Al(l)": [1.69], "N34–Al(l)": [1.91]}, "own_bonds_Å": {"C2–C6": 1.51, "C6–N7": 1.41, "N7–C8": 1.35, "C8–C10": 1.51, "C8–C14": 1.49, "Ni1–N18": 2.03, "C6–N18": 1.31, "N18–C19": 1.48, "C19–C21": 1.54, "C19–C25": 1.52, "C29–C33": 1.51, "C33–N34": 1.35, "N34–C35": 1.47, "C35–C37": 1.53, "C35–C41": 1.53, "Ni1–N45": 2.07, "C33–N45": 1.33, "N45–C46": 1.49, "C46–C48": 1.54, "C46–C52": 1.54}, "bader_charge_e": -2.9, "bader_charges_e": {"Ni1": -1.04, "C2": 0.01, "C6": 0.93, "N7": -1.33, "C8": 0.5, "C10": 0.02, "C14": -0.01, "N18": -1.1, "C19": 0.33, "C21": 0.02, "C25": 0.01, "C29": 0.01, "C33": 1.0, "N34": -1.37, "C35": 0.35, "C37": 0.02, "C41": 0.02, "N45": -1.11, "C46": 0.33, "C48": 0.02, "C52": 0.0}, "work_function_eV": {"the_layer_alone": 4.48, "with_it": 3.04}, "wavenumbers_cm-1": "330i 45 47 55 63 67 81 94 96 101 122 130 134 138 143 150 156 166 178 184 186 190 196 198 208 222 225 228 235 246 252 261 265 272 291 309 311 328 343 349 365 383 410 412 429 433 441 478 489 520 555 569 575 633 647 688 701 765 800 803 806 858 861 896 898 899 914 916 923 925 927 943 967 986 994 1001 1008 1011 1040 1042 1091 1098 1109 1116 1120 1125 1144 1144 1176 1216 1252 1289 1293 1301 1315 1316 1323 1334 1336 1339 1343 1343 1347 1351 1352 1360 1364 1366 1377 1405 1409 1411 1414 1418 1423 1423 1429 1429 1431 1436 1439 1440 1442 1445 1446 1453 1457 1458 1459 1466 1493 1504 2870 2871 2890 2922 2925 2934 2936 2936 2939 2943 2944 2946 2948 2953 2973 2987 2987 2996 3000 3001 3003 3004 3005 3005 3016 3018 3021 3027 3035 3037 3045 3077 3094", "structure_Å": "Ni1 0.00 0.00 3.84; C2 0.90 -4.06 5.24; H3 -0.07 -4.49 4.94; H4 1.68 -4.68 4.79; H5 0.98 -4.12 6.34; C6 1.00 -2.64 4.72; N7 2.11 -2.29 3.94; C8 3.34 -2.67 4.35; H9 3.63 -4.25 3.37; C10 3.59 -3.18 5.76; H11 3.59 -4.28 5.82; H12 4.59 -2.84 6.08; H13 2.85 -2.80 6.47; C14 4.54 -2.05 3.73; H15 5.44 -2.64 3.96; H16 4.70 -1.04 4.15; H17 4.45 -1.97 2.64; N18 0.06 -1.74 4.89; C19 -1.00 -2.05 5.88; H20 -1.16 -3.14 5.93; C21 -0.47 -1.58 7.24; H22 -1.24 -1.73 8.02; H23 -0.21 -0.51 7.20; H24 0.43 -2.14 7.53; C25 -2.33 -1.42 5.51; H26 -3.02 -1.45 6.37; H27 -2.22 -0.37 5.18; H28 -2.81 -1.96 4.68; C29 1.35 2.55 7.17; H30 1.60 3.60 6.96; H31 2.15 2.14 7.80; H32 0.42 2.52 7.75; C33 1.24 1.77 5.89; N34 2.34 1.44 5.19; C35 3.74 1.50 5.66; H36 4.31 1.16 4.78; C37 4.27 2.92 5.95; H38 5.37 2.89 5.97; H39 3.92 3.31 6.91; H40 3.97 3.61 5.14; C41 4.04 0.51 6.79; H42 3.62 -0.48 6.55; H43 3.64 0.82 7.76; H44 5.13 0.40 6.91; N45 0.07 1.42 5.35; C46 -1.18 2.18 5.63; H47 -1.83 1.91 4.79; C48 -1.94 1.80 6.91; H49 -2.95 2.24 6.86; H50 -1.47 2.17 7.82; H51 -2.07 0.71 7.01; C52 -1.01 3.71 5.57; H53 -1.99 4.17 5.36; H54 -0.32 4.01 4.77; H55 -0.65 4.13 6.52; Al(l) -0.94 -1.41 2.19; Al(l) 1.69 -1.30 2.22; Al(l) -0.74 1.39 1.96; Al(l) 1.91 1.28 3.34; Al(l) 4.13 -4.99 1.94"}}, "notes": ["Ni(iPr-amd)2* is bound differently on the clean face (Ni to 2 Al and 2 Ni; N to 1 Al (×2)), so the two faces' values are of unlike states."], "doubts": ["Some of these results are doubtful; see the notes after them."], "notes_on_the_results": {"doubts": ["Ni(iPr-amd)2* moves an atom of the slab or the layer by 1.48 Å, so it doesn't simply lie on the face as that was cut.", "The top moves an atom of the slab or the layer by 1.46 Å, so it doesn't simply lie on the face as that was cut."]}, "run_times": ["a search for a fragment's layers with the learned potential PET-MAD (146 atoms): 3,855 s on 16 vCPUs (AMD EPYC).", "anneals by molecular dynamics, and relaxations with a learned potential, and not DFT (132 atoms): 59 s on one shared H100.", "relaxations with a learned potential, and not DFT (132 atoms): 1 s on one shared H100.", "rev-vdW-DF2 relaxation of a slab in our DFT code, 5 runs (132 atoms): 71 to 171 s each on 16 vCPUs (AMD EPYC).", "rev-vdW-DF2 single point on a slab in our DFT code, with a search for lower electronic states, 4 runs (132 to 187 atoms): 49 to 929 s each on 16 vCPUs (AMD EPYC, Intel Xeon).", "a search for a fragment's poses with the learned potential PET-MAD (187 atoms): 2,725 s on 16 vCPUs (Intel Xeon).", "a search for a step's saddles with the learned potential PET-MAD, 2 runs (187 atoms): 4,347 to 4,375 s each on 16 vCPUs (AMD EPYC).", "rev-vdW-DF2 search for a saddle and its ends in our DFT code, with the learned potential PET-MAD choosing the steps, 3 runs (187 atoms): 4,231 to 4,430 s each on 16 vCPUs (AMD EPYC, Intel Xeon).", "r²SCAN+rVV10 single point on a slab in our DFT code, with a search for lower electronic states, 2 runs (132 to 187 atoms): 301 to 943 s each on 16 vCPUs (AMD EPYC, Intel Xeon).", "optB88-vdW single point on a slab in our DFT code, with a search for lower electronic states, 2 runs (132 to 187 atoms): 135 to 141 s each on 16 vCPUs (AMD EPYC, Intel Xeon).", "RPBE single point on a slab in our DFT code, with a search for lower electronic states, 2 runs (132 to 187 atoms): 125 to 183 s each on 16 vCPUs (Intel Xeon).", "rev-vdW-DF2 force constants of an adsorbate by finite differences in our DFT code, 10 runs (187 atoms): 889 to 3,236 s each on 16 vCPUs (AMD EPYC, Intel Xeon)."]}